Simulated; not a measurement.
{"formula": "InBi", "space_group": "P4/nmm", "property": "Seebeck coefficient against doping and temperature", "of": {"carriers": "electrons"}, "method": {"name": "Boltzmann equation at a constant relaxation time, on r²SCAN's bands with spin–orbit coupling and without rVV10", "program": "The DFT code and BoltzTraP2 26.3.1", "known_error": "In our tests on six undoped semimetals at 300 K, it had the wrong sign in four, and missed the measured coefficients by 9 to 177 μV/K. In later tests with the DFT code on ScAs and WSi₂, whose bands overlap by over 1 eV, it had the right signs, and missed their small coefficients by up to 7 μV/K. Our only test on a doped crystal whose bands overlap by over 0.1 eV in r²SCAN was Cu₃SbSe₄, which is really a semiconductor, and there it missed measured coefficients by up to 340 μV/K."}, "notes": ["Each mass is that of one parabolic band with as many electrons and the same conductivity or Seebeck coefficient. Those are of the electrons alone, and count the undoped crystal's own among them.", "The values without an axis are for grains of all orientations side by side.", "While one sign of carrier conducts, the coefficient depends on how the relaxation time changes with energy, and not on its length. The second set of values has scattering in proportion to the density of states, which in doped crystals missed measurements by more, nearly always falling short, and sometimes had the wrong sign. Among undoped semimetals it had the measured sign in CoSi, NbP, NbAs, TaAs and ScAs, but on r²SCAN's bands not in Fe₂VAl.", "Doping only moves the Fermi level in the static crystal's bands, which is crude at 10²¹ per cm³. Phonon drag and polarons are left out, and whether the crystal can be so doped or so heated isn't calculated.", "The remaining notes are on the crystal's structure and ground state.", "A real form can lie above another if it is made at high pressure or temperature. DFT can also misrank two forms, as r²SCAN puts rutile above anatase, and hcp Co above bcc."], "caution": "Some of these results are doubtful; see the notes after them.", "values": {"net_doping_per_cm3": [1e+18, 1e+19, 1e+20, 1e+21], "seebeck_coefficient_microvolt_per_K": {"300 K": [34, 34, 25, -34], "600 K": [40, 39, 28, -58], "900 K": [37, 36, 26, -63]}, "seebeck_coefficient_with_scattering_by_density_of_states_microvolt_per_K": {"300 K": [18, 18, 8, 17], "600 K": [19, 19, 18, 18], "900 K": [20, 20, 21, 13]}, "seebeck_coefficient_by_axis_microvolt_per_K": {"a": {"300 K": [34, 34, 25, -33], "600 K": [39, 38, 27, -58], "900 K": [35, 34, 24, -64]}, "c": {"300 K": [34, 34, 28, -39], "600 K": [45, 44, 34, -57], "900 K": [46, 45, 35, -55]}}, "conductivity_over_relaxation_time_1e18_per_ohm_m_s": {"300 K": [61, 60, 54, 85], "600 K": [68, 67, 63, 86], "900 K": [79, 79, 76, 91]}, "conductivity_over_relaxation_time_by_axis_1e18_per_ohm_m_s": {"a": {"300 K": [73, 73, 64, 100], "600 K": [82, 81, 77, 100], "900 K": [95, 95, 92, 110]}, "c": {"300 K": [36, 36, 32, 49], "600 K": [40, 40, 37, 49], "900 K": [46, 46, 45, 51]}}, "undoped_seebeck_coefficient_microvolt_per_K": {"300 K": 34, "600 K": 40, "900 K": 37}, "undoped_seebeck_coefficient_with_scattering_by_density_of_states_microvolt_per_K": {"300 K": 18, "600 K": 19, "900 K": 20}, "undoped_seebeck_coefficient_by_axis_microvolt_per_K": {"a": {"300 K": 34, "600 K": 39, "900 K": 35}, "c": {"300 K": 34, "600 K": 45, "900 K": 46}}, "undoped_conductivity_over_relaxation_time_1e18_per_ohm_m_s": {"300 K": 61, "600 K": 68, "900 K": 79}, "undoped_conductivity_over_relaxation_time_by_axis_1e18_per_ohm_m_s": {"a": {"300 K": 74, "600 K": 82, "900 K": 95}, "c": {"300 K": 36, "600 K": 40, "900 K": 46}}, "undoped_carriers_of_each_sign_per_cm3": {"300 K": 2.2e+20, "600 K": 2.6e+20, "900 K": 3.4e+20}, "fermi_level_above_the_conduction_band_bottom_eV": {"300 K": [0.69, 0.69, 0.72, 0.92], "600 K": [0.7, 0.7, 0.72, 0.91], "900 K": [0.7, 0.7, 0.72, 0.89]}, "conductivity_mass_in_electron_masses": {"300 K": [0.24, 0.24, 0.25, 0.34], "600 K": [0.25, 0.25, 0.26, 0.35], "900 K": [0.28, 0.28, 0.29, 0.37]}, "seebeck_mass_in_electron_masses": {"300 K": [0.33, 0.34, 0.48, 1.3], "600 K": [0.46, 0.47, 0.55, 1.3], "900 K": [0.61, 0.62, 0.68, 1.2]}, "highest_power_factor_over_relaxation_time_1e10_W_per_m_K2_s": {"300 K": 9.8, "600 K": 29, "900 K": 36}, "doping_at_that_power_factor_per_cm3": {"300 K": 1e+21, "600 K": 1e+21, "900 K": 1e+21}, "seebeck_coefficient_at_that_power_factor_microvolt_per_K": {"300 K": -34, "600 K": -58, "900 K": -63}, "overlap_of_these_bands_eV": 1.01}, "structure": {"origin_choice": 2, "cell": {"a": 4.863, "c": 5.157}, "sites": [["In", "2a", 0.75, 0.25, 0], ["Bi", "2c", 0.25, 0.25, 0.3667]], "relaxed_in": "r²SCAN+rVV10", "starting_structure": "a measured one from the Crystallography Open Database"}, "ground_state": {"method": "r²SCAN+rVV10", "program": "dft", "energy_above_hull_meV_per_atom": 12, "magnetic_order": "none"}, "notes_on_the_results": {"notes": ["The undoped crystal's own electrons and holes change the coefficient by 10 μV/K or more up to 10²⁰ per cm³ at 300 K, up to 10²¹ at 600 K and up to 10²¹ at 900 K, and the second set's often at heavier doping and lower temperature too. Those values, of which some even have their sign reversed, hang on the overlap, and on giving electrons and holes the same relaxation time. r²SCAN can close a real gap. HSE06 gives these bands no gap.", "The bands have an overlap of 1.01 eV, against an overlap of 1.97 eV without spin–orbit coupling. A narrow gap or an overlap can change much with the method, and these results with it.", "Within 0.3 eV of their bottom, the conduction bands have minima at Z (one valley). Valleys with a barrier of under 15 meV between them count as one.", "BoltzTraP2 interpolated the bands from 756 k-points that symmetry leaves distinct, and misses further points in and around the overlap by about 5 meV.", "If the real crystal has a gap, even HSE06 may leave it too narrow or closed, since the structure was relaxed without one, which can move the bonds that set it.", "The undoped values hang on the overlap, and the coefficient above all on the assumption that electrons and holes have the same relaxation time.", "The highest power factor is sought among the dopings of 10¹⁷ to 10²¹ per cm³ that give the coefficient the carriers' own sign, and leave the Fermi level within 0.5 eV of the overlap. At 300, 600 and 900 K it is still rising at one of those limits. At 300, 600 and 900 K its coefficient is under 100 μV/K in size, so the carriers' own conduction of heat would leave a poor thermoelectric.", "The remaining notes are on the crystal's structure and ground state.", "Its cell's c ends 8% longer than in the measured structure from which it began, which is beyond the usual error.", "The crystal lies 12 meV per atom above another structure of this formula, one from the Materials Project in space group F-43m."]}, "run_times": {"this_property": ["r²SCAN single point, 2 runs (4 atoms): 5 s (5×5×5 k-mesh) and 14 s (1,764 k-points) on 4 vCPUs (AMD EPYC).", "r²SCAN single point with band energies (4 atoms, 360 k-points, bands at 186 k-points): 17 s on 4 vCPUs (Intel Xeon).", "r²SCAN+SOC single point with band energies, 4 runs (4 atoms, 400 k-points): from 14 s (bands at 45 k-points) to 23 s (bands at 268 k-points) on 16 vCPUs, summing to 72 s.", "BoltzTraP2, band interpolation and Boltzmann transport (4 atoms, 8 bands, 756 irreducible k-points): 23 s on 4 vCPUs (Intel Xeon).", "BoltzTraP2, band interpolation and search for valleys (4 atoms, 8 bands, 756 irreducible k-points): 20 s on 4 vCPUs (Intel Xeon).", "Together these used 24 vCPU-minutes."]}}